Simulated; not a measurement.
{"property": "core-level binding energies and their shifts (XPS)", "surface": "amorphous Ta₂O₅ with 4.7 OH per nm²", "species": "What this step leaves on the surface.", "step": "Later ligand exchange, on amorphous Ta₂O₅ with 4.7 OH per nm²: first AlEt₃ monomer binds at O–H and loses Et as C₂H₆; and in this step the grafted group loses Et as C₂H₆ to another O–H", "equation": "O–H* + O–AlEt₂* → (O)₂AlEt* + C₂H₆", "notation": "A star marks what is bound to the surface. The atoms before a grafted atom count the surface's hydrogens that its ligands have taken, and it may be bonded to more. Et is ethyl.", "molecules": ["AlEt₃, triethylaluminium", "C₂H₆, ethane"], "structure_from": "r²SCAN+rVV10 in our DFT code relaxed it, after a search with a learned potential. In that functional the step's energy is -0.81 eV, where a negative one is downhill. That doesn't show that the step occurs, and the product may have lower forms.", "series": ["Core levels after a step on several surfaces: first AlEt₃ monomer binds at X–H and loses Et as C₂H₆; and in this step the grafted group loses Et as C₂H₆ to another X–H, changing the surface", "Core levels after a step on amorphous Ta₂O₅ with 4.7 OH per nm²: first AlL₃ binds at O–H and loses L as HL; and in this step the grafted group loses L as HL to another O–H, changing the ligand L", "Core levels after a step on amorphous Ta₂O₅ with 4.7 OH per nm²: AlEt₃ monomer loses one Et after another, the first as it arrives from the gas, changing the number of ligands already lost"], "slab": "The slab was cut from a glass that the learned potential PET-MAD-S 1.6 quenched from the melt, and that r²SCAN+rVV10 relaxed to zero stress. Its lower part is held, and carries three split water molecules. That potential placed the water, and annealed the slab, and r²SCAN+rVV10 then chose among several forms. Here its cell has 66 O, 24 Ta, 15 H, Al and 2 C in all, on 1.27 nm², which makes 0.79 of the added species per nm². This is one patch of 1.3 nm² of one glass, whose sites differ from each other and from other patches'. The clean face is metastable, as a rearranged form of a slab of 102 atoms lies about 1.0 eV lower in r²SCAN+rVV10.", "definition": "A binding energy is the energy that takes one electron out of that atom's core shell, with the other electrons relaxed and the nuclei held, as in the main line of an X-ray photoelectron spectrum (XPS). It counts from the clean face's vacuum level, with the substrate's own lines held where they are on the clean face, as spectra are aligned in practice. A measured spectrum counts from the sample's Fermi level, and so lies several eV lower, so it's the distances between the lines here, the substrate's included, that compare with one. A shift is this line less the other, so that a positive one is a higher binding energy. Its initial-state part is the change in the depth of the shell's Kohn–Sham level without a hole, and its final-state part is the rest, which is negative where the hole is better screened. Satellites, multiplets and vibrations are left out.", "method": "Plane-wave PAW DFT in VASP 6.6.1, in r²SCAN, HSE06 and PBEsol, all on that one structure, with a cutoff of 450 eV, real-space projectors, Gaussian smearing of 0.05 eV, the Γ point, and the Coulomb kernel cut off across the vacuum. The PAW files are O, Ta_pv, H, Al_GW and C. Each energy is the difference of two self-consistent total energies, with and without the hole (ΔSCF). The hole is spherical and has no spin, and the rest of the core is frozen. The runs have no spin. The electron leaves the slab. Our own classical correction turns the thin slab, with a hole in every cell, into a thick solid with one hole. It treats the hole as a charge in a layered dielectric (after Komsa and Pasquarello, Phys. Rev. Lett. 110, 095505, 2013), whose permittivity is the slab's own answer to a field in r²SCAN. With a hole the bands' fillings are held, with few or no empty bands, so VASP's warnings of too few bands and of their order are expected. The energy is minimised until a step gains under 3 meV, or for at most 16 steps (twice, if those still gain over 30), in PBEsol from the ground state's orbitals, and then in each other functional from the last one's. That aims at the state which grows out of the ground state, though where the hole pulls an empty level down, electrons can drift into it. Charges are Bader's, from critic2, and count the hole's own. They're only a rough guide to a shift, since a hole makes its atom's basin swell, and the border between two atoms of one element moves easily. So a species' gain of Bader electrons overstates what the hole draws from the slab, most of all where its atom is bonded to the surface. A bond here is a distance within about 0.4 Å of the sum of two covalent radii. For H that is 0.3 Å, so a line's fragment may be named without an H that bridges to the surface.", "scale": "The calculation gives only differences, so each functional is made to match one measured line of each element, which no shift depends on: Al 2p3/2 at 72.7 eV from the Fermi level in aluminium (as given by Preobrajenski et al., 2021), with HSE06 made to match r²SCAN on AlCl3 gas instead; C 1s at 290.84 eV in CH4 gas (as given by Wang and Chong, 2025); O 1s at 539.9 eV in H2O gas (as given by Ozaki et al., 2016); Ta 4f7/2 at 21.6 eV from the Fermi level in tantalum (as given by the X-Ray Data Booklet), with HSE06 made to match r²SCAN on TaCl5 gas instead. ", "known_errors": "Our lab check was on OH, water and small molecules on oxides, half of them on TiO₂. r²SCAN missed 14 measured shifts between two lines of one element in one sample by 0.30 eV on average, or 11% of their mean size (HSE06 by 0.31 eV and PBEsol by 0.29 eV), and by 1.1 at most, and had the right sign in 14 of the 14 of 0.2 eV or more. It missed 4 distances between lines of unlike elements by 0.34 eV on average, or 0.16% (HSE06 by 0.26 eV and PBEsol by 0.53 eV), and by 0.5 at most. That met our own marks. It had no case like this one, with such a species on this sort of substrate, so these values' errors may be larger. The scale of Al and Ta is set in a metallic crystal, and carries over to other materials less well. On such scales r²SCAN's binding energies of gases were off from measurements by -0.1 to +0.1 eV for Sn, -1.2 to -0.3 eV for Ti, -1.1 to -0.3 eV for Cr, +0.3 to +0.4 eV for Fe and +0.2 to +0.9 eV for Co (at most 0.3%), and no other element was tested. A distance between such a line and another element's has that error too, and shifts between like compounds should be surer. On the molecules by which we chose the PAW files, r²SCAN's shifts differed on average from those of all-electron PySCF, whose whole core relaxes, by 0.15 eV for Al (6%; 6 molecules; 0.09 eV in the final-state part alone), 0.05 eV for C (1%; 10 molecules; 0.03 eV in the final-state part alone), 0.03 eV for O (2%; 8 molecules; 0.05 eV in the final-state part alone) and 0.19 eV for Ta (6%; 3 molecules; 0.07 eV in the final-state part alone). In tests on a few insulators and semiconductors, a line moved by 0.03 eV on average and 0.16 at most with the holes twice as far apart, at the same coverage (21 holes, in PBEsol); by 0.03 eV on average and 0.10 at most with a thicker slab (9 holes, in PBEsol); by 0.01 eV on average and 0.08 at most with a finer k-mesh (15 holes, in PBEsol); by 0.03 eV on average and 0.13 at most with a cutoff of 600 eV and exact projectors (9 holes, in r²SCAN). Between our thin slabs of one compound, the distance of the substrate's own lines from each other varies by up to about 0.4 eV (0.7 in SrTiO₃). No shift of a surface species from a free molecule was checked against measurements, and such a one also has the error of the face's vacuum level. The lines are for this coverage, and include the field of the species in the other cells. In three PBEsol tests outside metals, a quarter of the coverage moved a line by 0.14 to 0.37 eV, or 14 to 27% of the species' change to the vacuum level. A line also depends on its structure: bonds 0.02 Å shorter moved one molecule's Hf 4f by 0.22 eV.", "substrate": {"about": "Its own lines are of a hole on one atom near the clean slab's middle, which is only 6 Å under its outermost atoms, moved by their initial-state shifts to the mean of that element's atoms there.", "binding_energy_eV": {"Ta 4f7/2": {"r²SCAN": 31.09, "HSE06": 31.19, "PBEsol": 30.48}, "O 1s": {"r²SCAN": 535.23, "HSE06": 535.32, "PBEsol": 535.34}}, "standard_deviation_of_those_atoms'_levels_in_r²SCAN_eV": {"Ta": 0.24, "O": 0.39}, "electronic_permittivity_in_the_slab's_middle_in_r²SCAN": 4.7, "change_of_the_vacuum_level_from_the_clean_face's_in_r²SCAN_eV": 0.42}, "lines": [{"line": "Al 2p3/2", "atom": "Al1", "which_is": "Al in C2H5Al, bonded to C, and to 3 O of the surface", "atoms_like_it_with_itself": 1, "bond_lengths_ang": {"C": [1.95], "surface O": [1.75, 1.82, 1.89]}, "height_over_the_clean_face's_outermost_heavy_atom_ang": -1.3, "binding_energy_eV": {"r²SCAN": 78.4, "HSE06": 78.39, "PBEsol": 78.23}, "shifts": [{"from": "free AlEt3's Al bonded to 3 C", "eV": {"r²SCAN": -0.51, "HSE06": -0.49, "PBEsol": -0.64}, "initial-state_part_in_r²SCAN_eV": 0.55, "final-state_part_in_r²SCAN_eV": -1.06}], "in_r²SCAN": {"bader_charge_without_and_with_the_hole_e": [2.4, 2.7], "species'_gain_of_bader_electrons_with_the_hole": 0.38, "correction_for_the_hole's_images_already_included_eV": 2.48}}, {"line": "C 1s", "atom": "C2", "which_is": "C in C2H5Al, bonded to 2 H, C and Al", "atoms_like_it_with_itself": 1, "bond_lengths_ang": {"H": [1.1, 1.1], "C": [1.54], "Al": [1.95]}, "height_over_the_clean_face's_outermost_heavy_atom_ang": 0.1, "binding_energy_eV": {"r²SCAN": 288.17, "HSE06": 288.24, "PBEsol": 288.28}, "shifts": [{"from": "free AlEt3's C bonded to 2 H, C and Al", "eV": {"r²SCAN": -1.2, "HSE06": -1.15, "PBEsol": -1.2}, "initial-state_part_in_r²SCAN_eV": -0.28, "final-state_part_in_r²SCAN_eV": -0.92}], "in_r²SCAN": {"bader_charge_without_and_with_the_hole_e": [-0.67, -1.33], "species'_gain_of_bader_electrons_with_the_hole": 0.13, "correction_for_the_hole's_images_already_included_eV": 2.71}}, {"line": "C 1s", "atom": "C3", "which_is": "C in C2H5Al, bonded to 3 H and C", "atoms_like_it_with_itself": 1, "bond_lengths_ang": {"H": [1.09, 1.09, 1.09], "C": [1.54]}, "height_over_the_clean_face's_outermost_heavy_atom_ang": 0.0, "binding_energy_eV": {"r²SCAN": 289.06, "HSE06": 289.1, "PBEsol": 289.07}, "shifts": [{"from": "free AlEt3's C bonded to 3 H and C", "eV": {"r²SCAN": -1.29, "HSE06": -1.25, "PBEsol": -1.3}, "initial-state_part_in_r²SCAN_eV": -0.25, "final-state_part_in_r²SCAN_eV": -1.04}], "in_r²SCAN": {"bader_charge_without_and_with_the_hole_e": [-0.03, -1.09], "species'_gain_of_bader_electrons_with_the_hole": 0.09, "correction_for_the_hole's_images_already_included_eV": 2.71}}, {"line": "O 1s", "atom": "O4", "which_is": "surface O bonded to H and Ta, and to Al of the species", "atoms_like_it_with_itself": 1, "bond_lengths_ang": {"H": [0.96], "Ta": [2.2], "species Al": [1.82]}, "height_over_the_clean_face's_outermost_heavy_atom_ang": -2.3, "binding_energy_eV": {"r²SCAN": 537.09, "HSE06": 537.1, "PBEsol": 537.03}, "shifts": [{"from": "the substrate's own line", "eV": {"r²SCAN": 1.86, "HSE06": 1.78, "PBEsol": 1.69}, "initial-state_part_in_r²SCAN_eV": 0.46, "final-state_part_in_r²SCAN_eV": 1.4}], "in_r²SCAN": {"bader_charge_without_and_with_the_hole_e": [-1.46, null], "correction_for_the_hole's_images_already_included_eV": 2.36}}, {"line": "O 1s", "atom": "O5", "which_is": "surface O bonded to 2 Ta", "atoms_like_it_with_itself": 1, "bond_lengths_ang": {"Ta": [1.92, 1.92]}, "height_over_the_clean_face's_outermost_heavy_atom_ang": -2.0, "binding_energy_eV": {"r²SCAN": 534.93, "HSE06": 534.95, "PBEsol": 535.02}, "shifts": [{"from": "the substrate's own line", "eV": {"r²SCAN": -0.3, "HSE06": -0.37, "PBEsol": -0.32}, "initial-state_part_in_r²SCAN_eV": -0.41, "final-state_part_in_r²SCAN_eV": 0.11}], "in_r²SCAN": {"bader_charge_without_and_with_the_hole_e": [-1.17, -0.72], "correction_for_the_hole's_images_already_included_eV": 2.35}}, {"line": "O 1s", "atom": "O6", "which_is": "surface O bonded to 2 Ta, and to Al of the species", "atoms_like_it_with_itself": 1, "bond_lengths_ang": {"Ta": [1.85, 2.37], "species Al": [1.89]}, "height_over_the_clean_face's_outermost_heavy_atom_ang": -2.5, "binding_energy_eV": {"r²SCAN": 536.02, "HSE06": 536.06, "PBEsol": 536.04}, "shifts": [{"from": "the substrate's own line", "eV": {"r²SCAN": 0.79, "HSE06": 0.74, "PBEsol": 0.7}, "initial-state_part_in_r²SCAN_eV": 0.5, "final-state_part_in_r²SCAN_eV": 0.29}], "in_r²SCAN": {"bader_charge_without_and_with_the_hole_e": [-1.31, -0.79], "correction_for_the_hole's_images_already_included_eV": 2.31}}, {"line": "O 1s", "atom": "O7", "which_is": "surface O bonded to Ta, and to Al of the species", "atoms_like_it_with_itself": 1, "bond_lengths_ang": {"Ta": [1.87], "species Al": [1.75]}, "height_over_the_clean_face's_outermost_heavy_atom_ang": -1.2, "binding_energy_eV": {"r²SCAN": 534.66, "HSE06": 534.66, "PBEsol": 534.75}, "shifts": [{"from": "the substrate's own line", "eV": {"r²SCAN": -0.58, "HSE06": -0.66, "PBEsol": -0.59}, "initial-state_part_in_r²SCAN_eV": -0.95, "final-state_part_in_r²SCAN_eV": 0.37}], "in_r²SCAN": {"bader_charge_without_and_with_the_hole_e": [-1.29, -0.77], "correction_for_the_hole's_images_already_included_eV": 2.41}}], "agreement_of_the_functionals": {"shifts_whose_sign_they_agree_on": 7, "shifts_whose_sign_they_disagree_on": 0, "their_mean_span": "0.10 eV, or 10% of the shifts' mean size"}, "clean_face's_top_atoms'_binding_energies_in_r²SCAN_eV": ["O bonded to H and Ta, 1.2 Å deep: 535.55", "O bonded to H and Ta, 0.3 Å deep: 537.35", "O bonded to H and 2 Ta, 1.8 Å deep: 536.95", "O bonded to 2 Ta, 3.0 Å deep: 535.31", "O bonded to 3 Ta, 2.8 Å deep: 535.59"], "structure": {"about": "In Å, with z along the outward normal. The atoms with lines are numbered, and the rest of the species and the slab's nearest atoms follow.", "cell_ang": [[11.128, 0.0, 0.0], [-0.443, 11.412, 0.0], [0.0, 0.0, 24.0]], "atoms": ["Al1 0.00 0.00 0.00", "C2 0.74 -1.11 1.42", "C3 0.37 -2.60 1.32", "O4 -1.23 -0.96 -0.94", "O5 1.35 3.55 -0.66", "O6 1.31 0.66 -1.19", "O7 -0.62 1.63 0.14", "H 0.68 -3.03 0.36", "H 0.84 -3.20 2.10", "H -0.71 -2.75 1.41", "H 0.41 -0.72 2.39", "H 1.83 -1.00 1.44", "H -1.19 -1.92 -0.82", "Ta 2.45 -0.29 -2.30", "Ta -0.11 2.55 -1.40", "Ta 1.98 5.36 -0.55", "Ta -2.29 -0.23 -2.72", "O -1.14 1.16 -2.40", "O 2.26 -2.03 -1.56", "O 0.33 6.05 -1.16", "O 0.77 2.77 -3.25", "O 1.89 5.40 1.36", "O 3.96 4.48 -0.43", "O -1.12 -1.54 -3.69", "O 2.76 5.22 -2.39", "O -1.29 3.99 -1.56", "O 3.99 9.39 0.95", "O 1.36 -0.65 -3.77", "H 4.31 10.28 1.12", "H 4.17 3.80 0.21", "H 2.36 5.97 1.96", "O -3.24 -2.22 -2.78", "O 2.90 7.16 -0.40", "O -3.87 0.41 -1.70", "O 4.25 -0.51 -1.45", "O 3.64 0.67 -3.60"]}, "run_times": ["the ground state of a slab in VASP, in PBEsol and then r²SCAN and then HSE06, with its answer to a field (108 atoms): 1,754 s on 16 vCPUs (Intel Xeon).", "a core hole of a slab in VASP, in PBEsol and then r²SCAN and then HSE06, 7 runs (108 atoms): 919 to 1,037 s each on 16 vCPUs (AMD EPYC, Intel Xeon)."]}